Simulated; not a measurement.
{"formula": "Ba2ZrTiO6", "space_group": "Fm-3m", "property": "point defect", "of": {"defect": "Zr on Ti's site"}, "method": {"name": "HSE06 supercell at one k-point, with the atoms held where r²SCAN left them after a search in PBEsol, and corrected for its size", "program": "VASP 6.6.1, with our DFT code for the band gap and the permittivities, and pydefect 0.10.1 for the correction", "known_error": "This sort of defect wasn't checked systematically, but donors' levels deeper than 0.1 eV were 0.3 eV from measured ones on average, and anion vacancies' 0.5 eV."}, "notes": ["Where Zr has a partly filled d or f shell, its levels are less sure, since its structures and spins are r²SCAN's, and a hybrid too can misplace such a shell.", "An electron that might trap itself beside it wasn't sought. Only the nearest neighbours are listed, so longer bonds may be left out.", "In such a compound of Ti, HSE06's gap may be too wide as well as too narrow, and the levels' depths err with it.", "The remaining notes are on the crystal's structure and ground state.", "The gap in r²SCAN is typically 20 to 30% too narrow, by our tests."], "caution": "Some of these results are doubtful; see the notes after them.", "structure": {"cell": {"a": 8.191}, "sites": [["Ba", "8c", 0.25, 0.25, 0.25], ["Zr", "4a", 0, 0, 0], ["Ti", "4b", 0.5, 0.5, 0.5], ["O", "24e", 0.2573, 0, 0]], "relaxed_in": "r²SCAN", "starting_structure": "a calculated one from the Open Quantum Materials Database"}, "values": {"host_band_gap_eV": 3.87, "stable_charges": [0], "further_charges_may_be_stable": true, "transition_levels": []}, "ground_state": {"method": "r²SCAN", "program": "our DFT code", "energy_above_hull_meV_per_atom": 1, "magnetic_order": "none"}, "notes_on_the_results": {"notes": ["Charges from +2 to −2 were calculated, in a supercell of 60 atoms whose images lie 10.0 Å apart. There, at one mean-value k-point, away from Γ, VASP relaxed 13 defect structures with PBEsol, and then, with r²SCAN, the best at each charge that the defect held. A relaxation stops, often at its first step in the second functional, once it is predicted to gain under 4 meV more in the first or 8 meV in the second, and that gain is counted. One that runs out of steps may have up to 50 meV left. The size correction (after Kumagai and Oba) uses a static permittivity of 130.", "VASP then ran HSE06 on three of the defect's structures and on the perfect cell, with the atoms held. Those are the states that were stable in r²SCAN or might become so, and the hybrid hasn't tested any other charge. The valence-band top is the perfect cell's highest level, moved by r²SCAN's step from its k-point to the true top, and the gap of 3.9 eV is HSE06's by our DFT code.", "The study in r²SCAN has these doubts. A hole traps itself beside it by 0.05 eV, and in the perfect crystal by 0.27 eV, so the defect hardly binds it, and the energy and levels at a charge of +1 aren't counted. The hybrid ran only on its structures, so a level beside a charge of +1 isn't settled here either.", "The defect is neutral at every Fermi level, with no level found in the gap. No positive state was found to be stable in the gap (though the crossing (+1/0) lies only 0.09 eV inside the valence band). No negative state was found to be stable in the gap.", "Counting from the valence-band top, the study from r²SCAN's energies, in the same gap, has (+1/0) at 0.05 eV. That study's energy at a charge of +1 isn't plain r²SCAN's, whose self-interaction tends to spread a carrier. The trapped hole's energy is taken from its orbital, as calculated in the same structure without that carrier. Not all of that study's levels are settled.", "At a charge of 0, it has 6 O at 2.07 Å, where Ti had 6 O at 1.99 Å.", "At a charge of +2, HSE06 leaves a force of 0.9 eV/Å, net of any in the perfect cell, on an atom of a localised state that misses being stable by 0.18 eV, so that state might gain up to some tenths of an eV by relaxing."]}, "run_times": {"this_property": ["Our DFT code, r²SCAN single point (10 atoms, 4×4×4 k-mesh): 6 s on 4 vCPUs (AMD EPYC).", "Our DFT code, HSE06 single point (10 atoms, 4×4×4 k-mesh): 10 s on 16 vCPUs (AMD EPYC).", "Our DFT code, r²SCAN single point with band energies (10 atoms, 5×5×5 k-mesh, bands at 4 k-points): 5 s on 4 vCPUs (AMD EPYC).", "Our DFT code, r²SCAN DFPT Γ-point phonons, permittivity and Born charges with their ground state (10 atoms, 5×5×5 k-mesh, further k-points of its own for the field's response): 14 s on 16 vCPUs (AMD EPYC).", "pydefect, finite-size charge corrections, 18 runs: 2 to 4 s each on 4 vCPUs, summing to 48 s.", "Its runs, timed or not, include those on the perfect crystal, and the semilocal search for the defect's structures."]}}